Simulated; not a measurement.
{"formula": "C10H7BrN2", "space_group": "P2_1/c", "property": "orbital make-up of the electronic states", "method": {"name": "r²SCAN+rVV10, with Löwdin's projections of the states", "program": "our DFT code", "known_error": "In our tests on 61 crystals, our DFT code and VASP agreed within 0.05 eV on a centre and 1 point on a share nine times in ten, but another choice of orbitals often changes a share by 10 to 60% of itself, and typically moves a centre by 0.1 eV, or by 0.3 for an early metal's d and 0.7 for a metal's p."}, "notes": ["Our DFT code projects the states on free atoms' orbitals, made orthogonal by Löwdin's method, and our own script averages over energy, so counts and shares are approximate.", "A shell's centre is the mean energy of the middle 80% of its filled states, over all its element's atoms, and its marks are the means around their 10% and 90% points. Its count includes its share of the bonds, so a formally empty shell has one too.", "Energies are from the valence-band top, and states are counted down to −12 eV. A shell may have gaps between its marks, so its centre is a mean and needn't be a level. Weight in a distant band can pull a mark far out, and the centre too.", "The shares of the highest filled and the lowest empty state are means over any states that are degenerate with them. Those within 0.3 eV can differ, since a flatter band nearby can outweigh that state.", "The rest of the states lies in shells that aren't named, such as most elements' outer s, or in no orbital, as between the atoms.", "These states are calculated without spin–orbit coupling, which would split Br 4p.", "The remaining notes are on the crystal's structure and ground state.", "In a crystal of molecules, the gap in r²SCAN+rVV10 was typically 35 to 45% narrower than by G₀W₀ in our tests."], "caution": "Some of these results are doubtful; see the notes after them.", "structure": {"cell": {"a": 8.308, "b": 10.783, "c": 9.85, "beta": 106.39}, "sites": [["C", "4e", 0.0434, 0.2127, 0.0611], ["C", "4e", 0.0384, 0.0973, 0.8695], ["C", "4e", 0.0565, 0.0217, 0.7595], ["C", "4e", 0.0804, 0.0133, 0.3501], ["C", "4e", 0.128, 0.637, 0.6384], ["C", "4e", 0.145, 0.1482, 0.9979], ["C", "4e", 0.2413, 0.5299, 0.8549], ["C", "4e", 0.2672, 0.6065, 0.7503], ["C", "4e", 0.331, 0.1356, 0.0594], ["C", "4e", 0.4247, 0.2087, 0.9831], ["H", "4e", 0.0635, 0.0731, 0.4332], ["H", "4e", 0.0761, 0.2386, 0.6608], ["H", "4e", 0.2185, 0.7493, 0.5003], ["H", "4e", 0.3461, 0.5029, 0.9431], ["H", "4e", 0.368, 0.1663, 0.1699], ["H", "4e", 0.3718, 0.0391, 0.0593], ["H", "4e", 0.3908, 0.6406, 0.7535], ["N", "4e", 0.1194, 0.7061, 0.5201], ["N", "4e", 0.4973, 0.2323, 0.422], ["Br", "4e", 0.2726, 0.5329, 0.2529]], "relaxed_in": "r²SCAN+rVV10", "starting_structure": "a measured one from the Crystallography Open Database"}, "values": {"filled_shells": {"C 2p": {"electrons_per_atom": 2.7, "centre_eV": -5.25, "lower_mark_eV": -9.4, "upper_mark_eV": -1.2}, "H 1s": {"electrons_per_atom": 0.6, "centre_eV": -6.47, "lower_mark_eV": -10.0, "upper_mark_eV": -3.6}, "N 2p": {"electrons_per_atom": 3.5, "centre_eV": -4.95, "lower_mark_eV": -9.5, "upper_mark_eV": -2.2}, "Br 4p": {"electrons_per_atom": 5.0, "centre_eV": -2.91, "lower_mark_eV": -6.1, "upper_mark_eV": -1.6}}, "shares_within_0.3_eV_of_the_valence_band_top_percent": {"C 2p": 76, "N 2p": 12, "Br 4p": 9, "H 1s": 1, "the rest": 2}, "shares_within_0.3_eV_of_the_conduction_band_bottom_percent": {"C 2p": 87, "N 2p": 4, "Br 4p": 2, "H 1s": 1, "the rest": 6}, "shares_of_the_highest_filled_state_percent": {"C 2p": 75, "N 2p": 11, "Br 4p": 11, "H 1s": 1, "the rest": 2}, "shares_of_the_lowest_empty_state_percent": {"C 2p": 87, "N 2p": 5, "Br 4p": 1, "the rest": 7}}, "ground_state": {"method": "r²SCAN+rVV10", "program": "our DFT code", "energy_above_hull_meV_per_atom": 294, "magnetic_order": "none"}, "notes_on_the_results": {"notes": ["What a shell has below the lowest energy that is counted, as in the 2s bands of N, O and F, is left out, so its count can be short. That limit may run through a band here, so the marks and centres of H 1s may depend on it.", "The remaining notes are on the crystal's structure and ground state.", "Its volume ends 7% smaller than in the measured structure from which it began. The calculation leaves out thermal and zero-point expansion."]}, "run_times": {"this_property": ["Our DFT code, r²SCAN+rVV10 single point with density of states (80 atoms, 36 k-points, 252-point k-mesh for the density of states): 3.2 min on 16 vCPUs (Intel Xeon)."]}}